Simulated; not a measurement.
{"formula": "YZnSi", "space_group": "I4_1md", "property": "plasma frequency and Fermi velocity", "method": {"name": "r²SCAN", "program": "The DFT code and BoltzTraP2 26.3.1", "known_error": "In our tests on 28 metals, its plasma frequencies missed the measured ones by 13% in the median and were mostly too high, most of all in the magnets Fe and FeSn, at 1.7 and 2.6 times the measured."}, "notes": ["BoltzTraP2 interpolated the bands from 525 irreducible k-points. The sums over the Fermi surface are at 300 K, without spin–orbit coupling. The plasma frequency is Drude's, unscreened. All electrons are taken to have one mean free path λ, which isn't calculated. Correlations that make electrons heavier are left out."], "caution": "The crystal's structure or ground state is in some doubt; see the notes after the results.", "structure": {"cell": {"a": 4.07, "c": 14.209}, "sites": [["Y", "4a", 0, 0, 0], ["Zn", "4a", 0, 0, 0.4173], ["Si", "4a", 0, 0, 0.583]], "relaxed_in": "r²SCAN", "starting_structure": "a calculated one from the Alexandria database"}, "values": {"plasma_frequency_eV": 4.23, "rms_fermi_velocity_1e5_m_per_s": 6.05, "resistivity_times_mean_free_path_1e-16_ohm_m2": 17.0, "lowest_plasma_frequency_eV": 4.21, "highest_plasma_frequency_eV": 4.23, "resistivity_times_mean_free_path_along_best_axis_1e-16_ohm_m2": 16.7, "resistivity_times_mean_free_path_along_worst_axis_1e-16_ohm_m2": 17.5}, "ground_state": {"method": "r²SCAN", "program": "dft", "energy_above_hull_meV_per_atom": 14, "magnetic_order": "none"}, "notes_on_the_results": {"notes": ["The plasma frequency is 4.23 eV in the ab plane and 4.21 along c, with a root mean square of 4.23. On their own k-mesh, these sums have 0.37 states per eV and atom at the Fermi level.", "The resistivity times λ is 16.7 × 10⁻¹⁶ Ω m² in the ab plane and 17.5 along c, with a harmonic mean of 17.0.", "The remaining notes are on the crystal's structure and ground state.", "The crystal lies 14 meV per atom above another structure of this formula, one built by analogy with a form of YZnGe, in space group P6_3/mmc."]}, "run_times": {"this_property": ["r²SCAN single point with band energies, 2 runs (6 atoms, 400 k-points): 23 s (bands at 87 k-points) and 32 s (bands at 161 k-points) on 4 vCPUs (Intel Xeon).", "r²SCAN single point with band energies, 3 runs (6 atoms, 400 k-points): from 10 s (bands at 525 k-points) to 33 s (bands at 320 k-points) on 16 vCPUs (Intel Xeon), summing to 57 s.", "BoltzTraP2, band interpolation and Boltzmann transport, 3 runs (6 atoms, 3 bands): from 5 s (87 irreducible k-points) to 5 s (525 irreducible k-points) on 4 vCPUs (AMD EPYC), summing to 15 s.", "Together these used 20 vCPU-minutes."]}}